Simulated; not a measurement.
{"formula": "ZrGeTeSe3", "space_group": "Cmc2_1", "property": "Seebeck coefficient against doping and temperature", "of": {"carriers": "holes"}, "method": {"name": "Boltzmann equation at a constant relaxation time, on r²SCAN's bands with spin–orbit coupling and without rVV10", "program": "The DFT code and BoltzTraP2 26.3.1", "known_error": "In our tests on 18 doped crystals with gaps under 1 eV in r²SCAN, it missed 76 measured coefficients by 24 μV/K in the median, and nine in ten by under 100. Our checks add no k-points between the lines that a note describes, so a value can occasionally be off by several times what they show, above all where many bands cross near an edge, as in a supercell."}, "notes": ["The undoped values hang on the gap, and the coefficient above all on the assumption that electrons and holes have the same relaxation time. At 300 K they hold only for a perfect crystal, since a real one's defects can outnumber so few carriers.", "Each mass is that of one parabolic band with as many holes and the same conductivity or Seebeck coefficient. Those are of the holes alone, and count the undoped crystal's own among them.", "The values without an axis are for grains of all orientations side by side.", "While one sign of carrier conducts, the coefficient depends on how the relaxation time changes with energy, and not on its length. The second set of values has scattering in proportion to the density of states, which in doped crystals missed measurements by more, nearly always falling short, and sometimes had the wrong sign.", "The highest power factor is sought among the dopings of 10¹⁷ to 10²¹ per cm³ that give the coefficient the carriers' own sign, and leave the Fermi level within 0.5 eV of the gap.", "Doping only moves the Fermi level in the static crystal's bands, which is crude at 10²¹ per cm³. Phonon drag and polarons are left out, and whether the crystal can be so doped or so heated isn't calculated.", "The remaining notes are on the crystal's structure and ground state.", "Without spin–orbit coupling, a narrow gap in r²SCAN+rVV10 of a compound of Sb, Te, Hg or Tl can be too wide as well as too narrow."], "caution": "Some of these results are doubtful; see the notes after them.", "values": {"net_doping_per_cm3": [1e+18, 1e+19, 1e+20, 1e+21], "seebeck_coefficient_microvolt_per_K": {"300 K": [419, 228, 78, 19], "600 K": [445, 316, 141, 40], "900 K": [74, 303, 189, 67]}, "seebeck_coefficient_with_scattering_by_density_of_states_microvolt_per_K": {"300 K": [370, 181, 42, -9], "600 K": [427, 260, 88, -12], "900 K": [229, 281, 125, -4]}, "seebeck_coefficient_by_axis_microvolt_per_K": {"a": {"300 K": [441, 250, 97, 35], "600 K": [394, 348, 172, 74], "900 K": [-116, 273, 230, 114]}, "b": {"300 K": [419, 227, 77, 8], "600 K": [465, 314, 138, 13], "900 K": [190, 322, 179, 24]}, "c": {"300 K": [413, 221, 70, 7], "600 K": [457, 304, 128, 14], "900 K": [180, 311, 169, 28]}}, "conductivity_over_relaxation_time_1e18_per_ohm_m_s": {"300 K": [0.054, 0.53, 4.7, 27], "600 K": [0.053, 0.47, 4.3, 25], "900 K": [0.25, 0.48, 3.9, 24]}, "conductivity_over_relaxation_time_by_axis_1e18_per_ohm_m_s": {"a": {"300 K": [0.028, 0.28, 3.2, 33], "600 K": [0.036, 0.31, 3.2, 33], "900 K": [0.27, 0.4, 3.3, 34]}, "b": {"300 K": [0.046, 0.45, 3.9, 19], "600 K": [0.044, 0.4, 3.6, 17], "900 K": [0.17, 0.39, 3.1, 15]}, "c": {"300 K": [0.089, 0.86, 6.9, 27], "600 K": [0.08, 0.72, 6.1, 25], "900 K": [0.3, 0.67, 5.2, 23]}}, "undoped_seebeck_coefficient_microvolt_per_K": {"300 K": 13, "600 K": 5, "900 K": 8}, "undoped_seebeck_coefficient_with_scattering_by_density_of_states_microvolt_per_K": {"300 K": 406, "600 K": 259, "900 K": 195}, "undoped_seebeck_coefficient_by_axis_microvolt_per_K": {"a": {"300 K": -527, "600 K": -280, "900 K": -185}, "b": {"300 K": 217, "600 K": 153, "900 K": 138}, "c": {"300 K": 282, "600 K": 161, "900 K": 128}}, "undoped_conductivity_over_relaxation_time_1e18_per_ohm_m_s": {"300 K": 3.9e-05, "600 K": 0.023, "900 K": 0.24}, "undoped_conductivity_over_relaxation_time_by_axis_1e18_per_ohm_m_s": {"a": {"300 K": 3.6e-05, "600 K": 0.024, "900 K": 0.28}, "b": {"300 K": 2.8e-05, "600 K": 0.016, "900 K": 0.16}, "c": {"300 K": 5.2e-05, "600 K": 0.028, "900 K": 0.28}}, "undoped_carriers_of_each_sign_per_cm3": {"300 K": 370000000000000.0, "600 K": 2.5e+17, "900 K": 3.1e+18}, "fermi_level_below_the_valence_band_top_eV": {"300 K": [-0.06, 0.01, 0.12, 0.45], "600 K": [-0.18, -0.06, 0.1, 0.43], "900 K": [-0.23, -0.14, 0.06, 0.41]}, "conductivity_mass_in_electron_masses": {"300 K": [0.52, 0.53, 0.61, 1.1], "600 K": [0.59, 0.59, 0.65, 1.1], "900 K": [0.67, 0.67, 0.73, 1.2]}, "seebeck_mass_in_electron_masses": {"300 K": [0.56, 0.56, 0.58, 0.62], "600 K": [0.58, 0.58, 0.6, 0.67], "900 K": [0.61, 0.61, 0.63, 0.76]}, "highest_power_factor_over_relaxation_time_1e10_W_per_m_K2_s": {"300 K": 3.3, "600 K": 8.6, "900 K": 15}, "doping_at_that_power_factor_per_cm3": {"300 K": 3e+19, "600 K": 1e+20, "900 K": 2e+20}, "seebeck_coefficient_at_that_power_factor_microvolt_per_K": {"300 K": 138, "600 K": 144, "900 K": 145}, "gap_of_these_bands_eV": 0.55}, "structure": {"cell": {"a": 3.809, "b": 15.525, "c": 10.478}, "sites": [["Zr", "4a", 0, 0.1543, 0], ["Ge", "4a", 0, 0.2779, 0.2011], ["Te", "4a", 0, 0.4029, 0.6996], ["Se", "4a", 0, 0.1207, 0.7329], ["Se", "4a", 0, 0.2275, 0.4256], ["Se", "4a", 0, 0.4737, 0.4807]], "relaxed_in": "r²SCAN+rVV10", "starting_structure": "a calculated one from the Open Quantum Materials Database"}, "ground_state": {"method": "r²SCAN+rVV10", "program": "dft", "energy_above_hull_meV_per_atom": 15, "magnetic_order": "none"}, "notes_on_the_results": {"notes": ["The undoped crystal's own electrons and holes change the coefficient by 10 μV/K or more up to 10¹⁸ per cm³ at 600 K and up to 10¹⁹ at 900 K, and the second set's often at heavier doping and lower temperature too. Those values hang on the gap, and on giving electrons and holes the same relaxation time. r²SCAN usually makes a gap too narrow. HSE06 gives these bands a gap of 0.86 eV.", "The bands have a gap of 0.55 eV, against a gap of 0.58 eV without spin–orbit coupling.", "Within 0.3 eV of their top, the valence bands have maxima at the zone-boundary point k = (0, 1, 0) (one valley). Here k is in the reciprocal axes of the conventional cell. Valleys with a barrier of under 15 meV between them count as one. Where two bands cross, the interpolation can make the crossing look like a valley.", "The sums count the calculated bands' states within 1.2 eV of the band edges, with BoltzTraP2's limit on the Fermi function's argument (fd._FD_XMAX) set to 60. For the second set, our script finds the mean squared velocity at each energy in bins of 0.005 meV, on up to eight randomly shifted k-meshes.", "BoltzTraP2 interpolated the bands from 355 k-points that symmetry leaves distinct, and misses further points near the edges by about 1 meV. The crystal's lattice planes lie up to 10.5 Å apart, so each k-point near a band edge was put on a line of 12 across the zone, at right angles to those planes. As a check, the sums were repeated with lines of half as many, and with a Fourier series that is smoother from one line to the next, each time with other random shifts. That changes the given tables of Seebeck coefficients and conductivities by 4% or less, with a coefficient's size taken as at least 86 μV/K and at most 500."]}, "run_times": {"this_property": ["r²SCAN single point, 2 runs (12 atoms): 15 s (48 k-points) and 26 s (120 k-points) on 4 vCPUs (AMD EPYC).", "r²SCAN single point with band energies (12 atoms, 80 k-points, bands at 100 k-points): 24 s on 16 vCPUs (AMD EPYC).", "r²SCAN single point with band energies, 2 runs (12 atoms, 80 k-points): 22 s (bands at 8 k-points) and 22 s (bands at 7 k-points) on 4 vCPUs (AMD EPYC).", "r²SCAN+SOC single point with band energies, 3 runs (12 atoms, 81 k-points): from 52 s (bands at 28 k-points) to 2.0 min (bands at 79 k-points) on 16 vCPUs (Intel Xeon), summing to 4.4 min.", "r²SCAN+SOC single point with band energies (12 atoms, 81 k-points, bands at 204 k-points): 5.6 min on 16 vCPUs (Intel Xeon).", "BoltzTraP2, band interpolation and Boltzmann transport, 3 runs (12 atoms, 18 bands): from 11 s to 15 s (both of those: 355 irreducible k-points) on 4 vCPUs (AMD EPYC), summing to 37 s.", "BoltzTraP2, band interpolation and search for valleys (12 atoms, 18 bands, 157 irreducible k-points): 2 s on 4 vCPUs (Intel Xeon).", "Together these used 2.9 vCPU-hours."]}}